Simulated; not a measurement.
{"formula": "Gd2O3", "space_group": "C2/m", "property": "surface energy and band edges", "of": {"face": "(0 1 0)", "termination": "Gd2O3, with Gd2O3 at 1.78 Å beneath it as cut"}, "method": {"name": "r²SCAN on a slab, with HSE06 for the band edges that are marked so", "program": "dft", "known_error": "Magnets with a gap are untested, and on ten faces of other crystals ionisation energies were on average 0.8 eV too low in r²SCAN and 0.4 eV off in HSE06, and up to 1.7 and 1.1 too low."}, "notes": ["The slab was started in the crystal's magnetic order, and no other was tried at the face.", "The band edges are the crystal's own, and leave out the face's states in the gap.", "The moments are sizes, for each element's outermost atoms, however deep those lie. Each is within a sphere whose radius is about 0.4 of its atom's shortest bond, so a change in that bond at the face changes the value by that alone.", "The cut breaks 19.7 Gd–O (2.24 to 2.52 Å) bonds per nm², for the two new faces together.", "The slab's atoms weren't shaken in DFT, so any distortion that orders the orbitals at the face may have been missed. In our tests with a U on six faces whose ions have a choice of orbitals, shaking lowered two surface energies, by 12 and 23%.", "The slab is bare and stoichiometric. A learned potential (PET-OMat, with Tb for Gd) chose its cut and starting positions, from which r²SCAN relaxed it, with its middle held. A reconstruction may have been missed.", "The remaining notes are on the crystal's structure and ground state.", "A real form can lie above another if it is made at high pressure or temperature. DFT can also misrank two forms, as r²SCAN puts rutile above anatase, and hcp Co above bcc.", "The gap in r²SCAN is typically 20 to 30% too narrow, by our tests.", "r²SCAN can choose the wrong magnetic order, or give one to a crystal that really has none."], "caution": "Some of these results are doubtful; see the notes after them.", "values": {"surface_energy_J_per_m2": 1.49, "ionisation_energy_eV": 4.71, "electron_affinity_eV": 0.73, "ionisation_energy_hse06_eV": 5.46, "electron_affinity_hse06_eV": 0.17, "gap_at_face_eV": 3.08, "filled_surface_states_above_valence_top_eV": 0.32, "empty_surface_states_below_conduction_bottom_eV": 0.59, "tensile_surface_stress_averaged_over_directions_N_per_m": 0.3, "outer_atoms_move_out_from_slab_middle_A": {"Gd": -0.12, "O": {"least": -0.34, "greatest": 0.16}}, "moment_within_spheres_of_topmost_atoms_μB": {"Gd": 6.79}, "their_moment_within_spheres_in_the_crystal_μB": {"Gd": 6.84}}, "measured": ["Measured on Gd2O3 (Ia-3): electron affinity 2.5 eV."], "structure": {"cell": {"a": 14.129, "b": 3.563, "c": 8.756, "beta": 100.1}, "sites": [["Gd", "4i", 0.1349, 0, 0.4883], ["Gd", "4i", 0.1905, 0, 0.1376], ["Gd", "4i", 0.4669, 0, 0.187], ["O", "2a", 0, 0, 0], ["O", "4i", 0.0281, 0, 0.6565], ["O", "4i", 0.2952, 0, 0.3756], ["O", "4i", 0.3249, 0, 0.029], ["O", "4i", 0.3719, 0, 0.7166]], "relaxed_in": "r²SCAN", "starting_structure": "a calculated one from the Materials Project", "slab": {"atoms": 150, "thickness_A": 17.8, "surface_cell": {"a": 8.76, "b": 14.13, "gamma": 79.9}}}, "ground_state": {"method": "r²SCAN", "program": "dft", "energy_above_hull_meV_per_atom": 21, "magnetic_order": "antiferromagnetic"}, "notes_on_the_results": {"notes": ["The lowest of the face's empty states lies only 1.31 eV under the vacuum level, and so may reach well outside the face.", "The remaining notes are on the crystal's structure and ground state.", "The crystal lies 21 meV per atom above another structure of this formula, a measured one (COD 4004084) in space group Ia-3."]}, "run_times": {"this_property": ["The learned potential PET-OMat, first guess at the structure, which DFT may not use (30 atoms): 9 s on 4 vCPUs (AMD EPYC).", "The learned potential PET-OMat, screening and relaxations of candidate slabs, 4 runs: from 52 s (at most 96 atoms, 1 face) to 8.8 min (at most 185 atoms, 7 faces) on 16 vCPUs (AMD EPYC), summing to 18 min.", "r²SCAN relaxation in a fixed cell, 7 runs (spin-polarised, cell with vacuum): from 3.9 min (30 atoms, 10 k-points, 6 steps) to 72 min (120 atoms, 6 k-points, 7 steps) on 16 vCPUs (AMD EPYC), summing to 2.9 h.", "r²SCAN relaxation in a fixed cell (150 atoms, 4 k-points, spin-polarised, cell with vacuum, 7 steps): 82 min on 32 vCPUs (AMD EPYC).", "r²SCAN single point, 15 runs (spin-polarised): from 37 s (30 atoms, 30 k-points) to 23 min (120 atoms, 9 k-points, cell with vacuum) on 16 vCPUs (AMD EPYC), summing to 74 min.", "r²SCAN single point (150 atoms, 6 k-points, spin-polarised, cell with vacuum): 21 min on 32 vCPUs (AMD EPYC).", "r²SCAN single point (30 atoms, 8 k-points, spin-polarised, cell with vacuum): 2.7 min on 4 vCPUs (AMD EPYC).", "r²SCAN single point with band energies, 5 runs (spin-polarised): from 28 s (30 atoms, 18 k-points, bands at 1 k-point) to 37 min (120 atoms, 9 k-points, bands at 16 k-points, cell with vacuum) on 16 vCPUs (AMD EPYC), summing to 67 min.", "r²SCAN single point with band energies (150 atoms, 6 k-points, bands at 17 k-points, spin-polarised, cell with vacuum): 1.8 h on 32 vCPUs (AMD EPYC).", "HSE06 single point with band energies (30 atoms, 18 k-points, bands at 3 k-points, spin-polarised): 7.0 min on 16 vCPUs (AMD EPYC).", "HSE06 single point, 3 runs (spin-polarised, cell with vacuum): from 50 min (60 atoms, 4 k-points) to 2.9 h (90 atoms, 2 k-points) on 32 vCPUs, summing to 4.8 h.", "HSE06 single point (30 atoms, 8 k-points, spin-polarised, cell with vacuum): 25 min on 16 vCPUs (AMD EPYC).", "Together these used 362 vCPU-hours.", "These runs were for 4 cuts of its faces together."]}}